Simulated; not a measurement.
{"formula": "ScCu4In", "space_group": "F-43m", "property": "surface energy and work function", "of": {"face": "(1 0 0)", "terminations": ["Sc, with 2 Cu at 0.88 Å beneath it as cut", "2 Cu, with In at 0.88 Å beneath it as cut"]}, "method": {"name": "r²SCAN on a slab", "program": "dft", "known_error": "In our r²SCAN tests, work functions were 0.2 eV too low on average and up to 0.7 (37 faces of 16 crystals), and five elements' mean surface energies within 21% of measurement; compounds' are untested."}, "notes": ["The surface stress is rough: in our test on one face of a metal, it went from 0.8 to 1.9 N/m with the mesh and the thickness.", "The cut breaks 24.4 Sc–Cu (2.91 Å), 16.3 Cu–Cu (2.48 Å), 16.3 Cu–In (2.91 Å) and 8.1 Sc–In (3.04 Å) bonds per nm², for the two new faces together.", "The slab's two sides differ, so its energy and stress are their means, and any pair of numbers is in the order of the terminations.", "The slab is bare and stoichiometric. A learned potential (PET-OMat) chose its cut and starting positions, from which r²SCAN relaxed it, with its middle held. A reconstruction may have been missed, and no other thickness was tried."], "values": {"mean_surface_energy_J_per_m2": 1.74, "work_function_eV": [3.4, 4.19], "mean_tensile_surface_stress_averaged_over_directions_N_per_m": 1.8, "outer_atoms_move_out_from_slab_middle_A": [{"Sc": -0.18}, {"Cu": -0.14}]}, "structure": {"cell": {"a": 7.014}, "sites": [["Sc", "4a", 0, 0, 0], ["Cu", "16e", 0.6252, 0.6252, 0.6252], ["In", "4c", 0.25, 0.25, 0.25]], "relaxed_in": "r²SCAN", "starting_structure": "a calculated one from the Materials Project", "slab": {"atoms": 24, "thickness_A": 14.0, "surface_cell": {"a": 4.96, "b": 4.96, "gamma": 90.0}}}, "ground_state": {"method": "r²SCAN", "program": "dft", "energy_above_hull_meV_per_atom": 0, "magnetic_order": "none"}, "notes_on_the_results": {"notes": ["Another cut of this face gives 1.68 J/m²."]}, "run_times": {"this_property": ["The learned potential PET-OMat, first guess at the structure, which DFT may not use (6 atoms): 12 s on 4 vCPUs (AMD EPYC).", "The learned potential PET-OMat, screening and relaxations of candidate slabs, 3 runs (at most 112 atoms): from 34 s (1 face) to 1.7 min (7 faces) on 16 vCPUs, summing to 2.8 min.", "r²SCAN relaxation in a fixed cell, 6 runs (cell with vacuum, 4 steps): from 23 s (24 atoms, 64 k-points) to 63 s (30 atoms, 48 k-points) on 16 vCPUs, summing to 4.6 min.", "r²SCAN single point, 7 runs: from 29 s (24 atoms, 121 k-points, cell with vacuum) to 70 s (30 atoms, 88 k-points, cell with vacuum) on 16 vCPUs (AMD EPYC), summing to 5.5 min.", "r²SCAN single point, 3 runs (6 atoms): from 72 s (2,057 k-points) to 2.6 min (2,376 k-points) on 4 vCPUs (AMD EPYC), summing to 5.2 min.", "Together these used 3.8 vCPU-hours.", "These runs were for 6 cuts of its faces together."]}}